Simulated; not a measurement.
{"formula": "FeS2O6", "space_group": "P-1", "property": "phonon spectrum", "method": {"name": "harmonic phonons by finite displacements in r²SCAN+U", "program": "The DFT code for the forces and phonopy 4.13 for the interpolation, with our own scripts for the force constants and sums", "known_error": "In our tests of r²SCAN on magnetic insulators, mostly with a U, the highest optical frequency at Γ, without any longitudinal shift, was typically 1% from the measured one and at worst 35% (17 crystals), and the entropy, which lacks the spins' part, up to 22% too low (4)."}, "notes": ["The force constants are from frozen waves at 8 distinct wavevectors, on a superlattice that is at least 12 Å across.", "The LO–TO splitting is from Born charges and ε∞ found by perturbation theory with PBEsol+U, on the crystal as relaxed in PBEsol+U, with a U of 3.5 eV on Fe, so the longitudinal modes and the highest frequency are less sure than the rest.", "The optical frequencies at Γ are without the shift of the longitudinal modes.", "The sums over the modes are given whether or not the crystal survives to each temperature, and leave out anharmonicity, thermal expansion and the spins' part.", "An instability between the calculated wavevectors could be missed, as could a weak one to a uniform strain.", "The Debye temperature is that of a Debye spectrum with the same mean frequency, and can lie far from the usual one, which rests on the sound waves.", "The dispersion's lines are in the reciprocal axes of the conventional cell, and run from Γ up to the wave that doubles the primitive cell. A point with * is interpolated, which is least sure for the lowest branches, and can make a real mode imaginary. At ζ = 0 the longitudinal modes have their shift for that direction.", "Wavevectors q are in the reciprocal axes of the conventional cell.", "The remaining notes are on the crystal's structure and ground state.", "In our tests on oxides, the gap in r²SCAN with a U missed measured ones by 0.5 eV on average, and was about as often too wide as too narrow.", "r²SCAN+U can choose the wrong magnetic order, or give one to a crystal that really has none."], "structure": {"cell": {"a": 6.4, "b": 6.517, "c": 6.79, "alpha": 94.1, "beta": 113.14, "gamma": 90.17}, "sites": [["Fe", "2i", 0.1126, 0.3531, 0.2089], ["S", "2i", 0.0712, 0.8602, 0.2977], ["S", "2i", 0.3385, 0.6282, 0.6704], ["O", "2i", 0.0383, 0.6727, 0.144], ["O", "2i", 0.1678, 0.0292, 0.2264], ["O", "2i", 0.2036, 0.7051, 0.7891], ["O", "2i", 0.2457, 0.4326, 0.5461], ["O", "2i", 0.3372, 0.7906, 0.5126], ["O", "2i", 0.4228, 0.3817, 0.1864]], "relaxed_in": "r²SCAN+U (U = 2.5 eV on Fe)", "starting_structure": "a calculated one from the Alexandria database"}, "values": {"has_imaginary_modes": false, "highest_frequency_cm-1": 1282, "optical_frequencies_at_gamma_cm-1": [77, 92, 99, 111, 116, 119, 121, 137, 141, 142, 147, 161, 166, 184, 199, 220, 226, 228, 240, 293, 295, 305, 310, 335, 338, 394, 394, 460, 470, 485, 497, 558, 562, 595, 600, 618, 624, 626, 628, 828, 831, 990, 1013, 1064, 1080, 1166, 1168, 1182, 1193, 1199, 1222], "highest_longitudinal_frequency_at_gamma_cm-1": 1277, "frequencies_at_zone_boundary_cm-1": {"q = (0, 1/2, 0)": [41, 50, 72, 78, 84, 91, 102, 120, 132, 138, 143, 148, 153, 155, 161, 172, 183, 196, 214, 225, 226, 249, 284, 291, 305, 310, 334, 344, 391, 394, 469, 476, 487, 494, 563, 565, 600, 600, 620, 623, 626, 630, 831, 838, 1002, 1013, 1076, 1084, 1170, 1179, 1196, 1198, 1216, 1241], "q = (0, 0, 1/2)": [42, 51, 64, 75, 90, 105, 106, 109, 122, 125, 132, 140, 147, 150, 163, 177, 177, 199, 223, 226, 228, 240, 281, 302, 310, 316, 334, 338, 397, 399, 476, 484, 485, 506, 560, 562, 595, 601, 623, 625, 628, 635, 827, 868, 1014, 1014, 1065, 1071, 1166, 1173, 1186, 1187, 1207, 1247], "q = (1/2, 0, 0)": [48, 56, 76, 89, 90, 115, 115, 124, 128, 133, 140, 152, 157, 160, 171, 180, 200, 211, 214, 226, 231, 243, 251, 279, 304, 310, 337, 337, 395, 400, 470, 479, 491, 494, 556, 563, 593, 603, 622, 627, 634, 639, 834, 835, 992, 1018, 1067, 1068, 1165, 1170, 1179, 1188, 1225, 1282], "q = (0, 1/2, 1/2)": [52, 64, 83, 84, 96, 107, 109, 112, 121, 125, 138, 148, 152, 154, 168, 177, 186, 195, 209, 223, 225, 234, 288, 296, 305, 310, 338, 339, 388, 399, 472, 480, 495, 500, 563, 565, 598, 602, 620, 621, 631, 638, 835, 858, 989, 1027, 1071, 1072, 1170, 1182, 1187, 1188, 1205, 1250], "q = (1/2, 0, 1/2)": [53, 63, 73, 88, 92, 104, 116, 118, 119, 135, 136, 141, 158, 169, 172, 181, 196, 200, 220, 230, 237, 243, 265, 283, 305, 306, 336, 338, 386, 397, 472, 473, 492, 492, 558, 561, 594, 604, 623, 626, 627, 631, 840, 841, 1004, 1009, 1066, 1070, 1166, 1171, 1178, 1184, 1240, 1262], "q = (1/2, 1/2, 1/2)": [58, 73, 86, 91, 103, 104, 120, 121, 135, 142, 143, 157, 161, 167, 171, 179, 190, 198, 201, 219, 229, 254, 260, 284, 299, 302, 337, 346, 388, 393, 462, 485, 491, 491, 563, 564, 588, 610, 623, 625, 628, 630, 827, 851, 990, 1018, 1068, 1075, 1163, 1166, 1174, 1189, 1248, 1257], "q = (1/2, 1/2, 0)": [61, 63, 75, 99, 113, 116, 122, 127, 138, 143, 145, 154, 156, 163, 174, 177, 191, 194, 214, 226, 227, 238, 248, 274, 300, 306, 339, 341, 391, 397, 472, 486, 490, 491, 563, 564, 588, 607, 622, 630, 630, 634, 837, 839, 999, 1011, 1067, 1074, 1160, 1169, 1176, 1186, 1232, 1276]}, "dispersion_cm-1": {"(ζ, 0, 0)": {"ζ = 0": [0, 0, 0, 77, 92, 99, 111, 116, 120, 121, 138, 141, 147, 151, 166, 170, 184, 199, 222, 226, 229, 240, 294, 295, 310, 331, 337, 338, 393, 409, 470, 475, 485, 497, 558, 562, 597, 600, 619, 626, 628, 640, 830, 831, 990, 1013, 1064, 1080, 1167, 1168, 1182, 1199, 1213, 1275], "ζ = 1/4*": [28, 35, 72, 87, 92, 104, 114, 119, 121, 130, 138, 139, 153, 155, 164, 182, 185, 199, 215, 226, 230, 241, 280, 290, 308, 319, 337, 338, 395, 404, 471, 475, 489, 495, 556, 563, 595, 601, 621, 627, 630, 640, 832, 833, 991, 1016, 1064, 1076, 1165, 1171, 1179, 1193, 1220, 1279], "ζ = 1/2": [48, 56, 76, 89, 90, 115, 115, 124, 128, 133, 140, 152, 157, 160, 171, 180, 200, 211, 214, 226, 231, 243, 251, 279, 304, 310, 337, 337, 395, 400, 470, 479, 491, 494, 556, 563, 593, 603, 622, 627, 634, 639, 834, 835, 992, 1018, 1067, 1068, 1165, 1170, 1179, 1188, 1225, 1282]}, "(0, ζ, 0)": {"ζ = 0": [0, 0, 0, 77, 92, 99, 112, 116, 121, 127, 138, 141, 142, 147, 162, 166, 184, 203, 223, 226, 240, 251, 294, 295, 306, 310, 338, 342, 393, 396, 470, 472, 485, 497, 558, 562, 600, 601, 620, 624, 626, 628, 831, 837, 1004, 1013, 1080, 1082, 1168, 1182, 1192, 1199, 1213, 1237], "ζ = 1/4*": [26, 30, 60, 76, 89, 97, 106, 118, 123, 130, 140, 144, 148, 153, 162, 167, 181, 204, 218, 225, 231, 254, 288, 293, 306, 310, 336, 343, 392, 395, 469, 474, 486, 496, 560, 564, 600, 601, 620, 623, 627, 629, 831, 838, 1003, 1013, 1078, 1083, 1169, 1181, 1194, 1199, 1214, 1239], "ζ = 1/2": [41, 50, 72, 78, 84, 91, 102, 120, 132, 138, 143, 148, 153, 155, 161, 172, 183, 196, 214, 225, 226, 249, 284, 291, 305, 310, 334, 344, 391, 394, 469, 476, 487, 494, 563, 565, 600, 600, 620, 623, 626, 630, 831, 838, 1002, 1013, 1076, 1084, 1170, 1179, 1196, 1198, 1216, 1241]}, "(0, 0, ζ)": {"ζ = 0": [0, 0, 0, 77, 92, 99, 111, 116, 121, 126, 140, 141, 144, 147, 164, 166, 184, 201, 225, 226, 235, 240, 295, 305, 307, 310, 335, 338, 393, 401, 470, 485, 492, 503, 561, 562, 595, 600, 620, 626, 628, 634, 831, 865, 1007, 1013, 1065, 1080, 1168, 1169, 1182, 1194, 1199, 1251], "ζ = 1/4*": [24, 27, 61, 73, 90, 97, 104, 114, 121, 131, 137, 139, 142, 153, 158, 172, 182, 201, 221, 227, 232, 241, 287, 303, 308, 314, 335, 337, 395, 400, 472, 484, 490, 505, 560, 562, 594, 601, 621, 626, 628, 635, 829, 867, 1010, 1014, 1065, 1076, 1166, 1171, 1184, 1190, 1204, 1249], "ζ = 1/2": [42, 51, 64, 75, 90, 105, 106, 109, 122, 125, 132, 140, 147, 150, 163, 177, 177, 199, 223, 226, 228, 240, 281, 302, 310, 316, 334, 338, 397, 399, 476, 484, 485, 506, 560, 562, 595, 601, 623, 625, 628, 635, 827, 868, 1014, 1014, 1065, 1071, 1166, 1173, 1186, 1187, 1207, 1247]}}, "density_of_states": {"bin_width_cm-1": 100, "percent_of_modes": [9, 23, 12, 11, 7, 6, 9, 0, 4, 1, 6, 7, 4]}, "mean_frequency_cm-1": 475, "mean_frequency_by_element_cm-1": {"Fe": 192, "S": 569, "O": 491}, "debye_temperature_of_the_mean_frequency_K": 911, "widest_gap_cm-1": 182, "branch_groups": [{"branches": 28, "range_cm-1": [0, 346], "kinetic_energy_percent": {"O": 60, "Fe": 21, "S": 19}}, {"branches": 2, "range_cm-1": [386, 409], "kinetic_energy_percent": {"O": 86, "S": 11}}, {"branches": 4, "range_cm-1": [460, 510], "kinetic_energy_percent": {"O": 85, "S": 14}}, {"branches": 2, "range_cm-1": [556, 565], "kinetic_energy_percent": {"O": 73, "S": 26}}, {"branches": 2, "range_cm-1": [588, 610], "kinetic_energy_percent": {"O": 74, "S": 25}}, {"branches": 4, "range_cm-1": [618, 644], "kinetic_energy_percent": {"O": 79, "S": 20}}, {"branches": 2, "range_cm-1": [826, 885], "kinetic_energy_percent": {"O": 63, "S": 36}}, {"branches": 2, "range_cm-1": [989, 1027], "kinetic_energy_percent": {"O": 73, "S": 26}}, {"branches": 2, "range_cm-1": [1062, 1085], "kinetic_energy_percent": {"O": 82, "S": 18}}, {"branches": 6, "range_cm-1": [1160, 1282], "kinetic_energy_percent": {"O": 59, "S": 41}}], "zero_point_energy_meV_per_atom": 88.3, "vibrational_free_energy_meV_per_atom": {"50 K": 88, "100 K": 86, "200 K": 76, "298 K": 60, "600 K": -22, "1000 K": -182}, "vibrational_entropy_J_per_K_mol_atoms": {"50 K": 1.7, "100 K": 5.6, "200 K": 13.0, "298 K": 19.0, "600 K": 32.5, "1000 K": 44.0}, "isochoric_heat_capacity_J_per_K_mol_atoms": {"50 K": 3.5, "100 K": 8.0, "200 K": 13.4, "298 K": 16.7, "600 K": 21.6, "1000 K": 23.5}, "isochoric_specific_heat_at_298_K_J_per_g_K": 0.695, "mean_on_site_force_constant_N_per_m": {"Fe": 152, "S": 948, "O": 349}, "rms_displacement_along_one_axis_at_298_K_Å": {"Fe": 0.102, "S": 0.106, "O": 0.129}, "rms_displacement_along_one_axis_at_0_K_Å": {"Fe": 0.046, "S": 0.048, "O": 0.066}, "rms_displacement_by_axis_at_298_K_Å": {"Fe": {"a": 0.101, "b": 0.096, "c": 0.11}, "S": {"a": 0.104, "b": 0.107, "c": 0.108}, "O": {"a": 0.132, "b": 0.128, "c": 0.131}}}, "ground_state": {"method": "r²SCAN+U", "program": "dft", "energy_above_hull_meV_per_atom": 71, "magnetic_order": "antiferromagnetic"}, "notes_on_the_results": {"notes": ["The zone's boundary is listed only where a wave doubles the cell. The softest mode there has 42% of its kinetic energy on O, 36% on Fe and 21% on S, and moves the atoms mostly along a.", "The forces are those of its calculated antiferromagnetic order at 0 K."]}, "run_times": {"this_property": ["r²SCAN+U single point, 244 runs (spin-polarised): from 19 s (36 atoms, 32 k-points) to 1.7 min (72 atoms, 16 k-points) on 16 vCPUs, summing to 3.3 h.", "PBEsol+U single point, 3 runs (36 atoms, spin-polarised): from 12 s (18 k-points) to 43 s (96 k-points) on 16 vCPUs (AMD EPYC), summing to 67 s.", "PBEsol+U search for the lowest filling of the orbitals (36 atoms, 6 k-points, spin-polarised, light settings): 40 s on 4 vCPUs (AMD EPYC).", "PBEsol+U relaxation (36 atoms, 18 k-points, spin-polarised, 10 steps): 38 s on 16 vCPUs (AMD EPYC).", "PBEsol+U single point with band energies, 3 runs (36 atoms, 96 k-points, spin-polarised): from 41 s (bands at 30 k-points) to 66 s (bands at 78 k-points) on 16 vCPUs (AMD EPYC), summing to 2.7 min.", "PBEsol+U DFPT permittivity and Born charges with their ground state (36 atoms, 18 k-points, spin-polarised): 7.6 min on 16 vCPUs (AMD EPYC).", "phonopy, phonon spectrum and thermal properties from given force constants (18 atoms): 10 s on 4 vCPUs (AMD EPYC).", "phonopy, phonon density of states from given force constants (18 atoms): 5 s on 4 vCPUs (AMD EPYC).", "phonopy, phonon dispersion from given force constants (18 atoms): 3 s on 4 vCPUs (AMD EPYC).", "Together these used 57 vCPU-hours."]}}